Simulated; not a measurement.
{"formula": "Sc5Mg2Co2Pd", "space_group": "P4/mbm", "property": "magnetocrystalline anisotropy and orbital moments", "method": {"name": "r²SCAN with spin–orbit coupling, in the projected form, by second variation, summed by tetrahedra, without the spins' canting", "program": "dft", "known_error": "On 20 ferromagnetic metals in our tests, given their measured structures and orders, it had the measured easy direction for 16 and the anisotropy constant within a factor of two for 10, but another order can reverse its sign. r²SCAN has no unique form for spins that can tilt. On 60 random magnets with small cells, in the DFT code but with smearing, older PAW data and coarser k-meshes, the spin–orbit part in its multicollinear form, which we trust less, differed from the projected form's by a median of 21%, and had the other sign for 6."}, "notes": ["The anisotropy is for 0 K, and includes the dipolar energy. We haven't tested the orbital moments against measurements.", "An element's sites are numbered as they come in the structure.", "The remaining notes are on the crystal's structure and ground state.", "r²SCAN puts the magnetic metals Cr, Fe and Co too low in energy beside many of their compounds, so one that has been made can seem unstable, most of all where that element is among its competing phases.", "r²SCAN can give a metal moments that are too large, or that the real one lacks, and can choose the wrong order."], "structure": {"cell": {"a": 10.954, "c": 3.256}, "sites": [["Sc", "2c", 0, 0.5, 0.5], ["Sc", "8j", 0.0698, 0.2034, 0.5], ["Mg", "4g", 0.1761, 0.6761, 0], ["Co", "4g", 0.3682, 0.8682, 0], ["Pd", "2a", 0, 0, 0]], "relaxed_in": "r²SCAN", "starting_structure": "a calculated one from the Alexandria database"}, "values": {"anisotropy_constant_MJ_per_m3": -0.13, "anisotropy_energy_meV_per_magnetic_atom": -0.081, "easy_plane_at_right_angles_to": "c", "direction_is_clear_of_the_k_point_error": true, "orbital_moments_μB": {"spins along c": {"Sc1": -0.001, "Sc2": -0.002, "Co": 0.026}, "spins along a": {"Sc1": -0.003, "Sc2": -0.003, "Co": 0.036}}}, "ground_state": {"method": "r²SCAN", "program": "dft", "energy_above_hull_meV_per_atom": 92, "magnetic_order": "antiferromagnetic"}, "notes_on_the_results": {"notes": ["In the calculated order, spins are parallel out to 5.22 Å, and opposed in all of the Co–Co pairs at 6.06 Å and in none at 6.51 Å. The real crystal's pattern can be another.", "Spin–orbit coupling is added to the collinear state by second variation. In r²SCAN the spin moments within atomic spheres are Sc1 ±0.11, Sc2 ±0.12, Co ±0.80 μB.", "The spins lie in the plane at right angles to c. Along c they cost 0.081 meV per magnetic atom more, so K = −0.132 MJ/m³, to within about 0.007 from the k-points and how they are summed.", "In meV per magnetic atom, the energy along a less that along c is made of −0.081 from spin–orbit coupling in second variation with smearing, −0.001 from removing the smearing and +0.001 from the dipolar fields between the atoms (without a sample's shape). Half the change in each element's spin–orbit energy is Sc −0.013, Mg +0.001, Co −0.051, Pd −0.017. That splits what two elements cause together equally between them, and would add up to the first part if second order were exact.", "Orbital moments are means over a site's atoms, projected on orthogonalised (Löwdin) atomic orbitals, in second variation, and positive where parallel to the atom's spin.", "The dipolar part is summed over the spin density of the run without spin–orbit coupling. It leaves out each atom's field on itself, taking an atom to be all the points that lie nearest to it.", "In its projected form, r²SCAN sees the spin density only along the direction that is being tested, so a tilt of the spins away from that direction has no exchange field. Symmetry lets the spins cant when they lie along some of these directions. The projected form leaves out the energy of that canting, which can exceed the whole anisotropy, and reverse its sign.", "The finest k-mesh has 864 points. The directions' energies are summed on it by tetrahedra, which have no smearing but converge more slowly with the k-mesh. The density, the spin and orbital moments and the elements' shares have a Gaussian smearing of 0.1 eV. The PAW data and the cutoff, of 561 eV, are the defaults of the DFT code."]}, "run_times": {"this_property": ["r²SCAN single point (20 atoms, 108 k-points, spin-polarised): 44 s on 8 vCPUs (Intel Xeon).", "NumPy and SciPy, dipolar sum over the spin density: 11 s on 8 vCPUs (Intel Xeon).", "r²SCAN single point with force-theorem magnetic anisotropy, continued from the converged state (20 atoms, 108 k-points, 864-point k-mesh for the non-self-consistent bands, spin-polarised): 6.3 min on 8 vCPUs (Intel Xeon).", "Together these used 58 vCPU-minutes."]}}